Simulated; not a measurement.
{"formula": "BaLa2ZnO5", "space_group": "I4/mcm", "property": "band gap", "method": {"name": "HSE06, without phonons or spin–orbit coupling, but for the values that name the coupling", "program": "dft"}, "notes": ["Coordinates of k are in the reciprocal axes of the conventional cell."], "structure": {"cell": {"a": 6.905, "c": 11.587}, "sites": [["Ba", "4a", 0, 0, 0.25], ["La", "8h", 0.1748, 0.6748, 0], ["Zn", "4b", 0, 0.5, 0.25], ["O", "4c", 0, 0, 0], ["O", "16l", 0.1453, 0.6453, 0.3661]], "relaxed_in": "r²SCAN", "starting_structure": "a measured one from the Crystallography Open Database"}, "values": {"band_gap_eV": 4.66, "gap_type": "indirect", "valence_top_at": "Γ", "conduction_bottom_at": "zone-boundary point k = (0, 0, 1)", "least_direct_gap_eV": 4.93, "least_direct_gap_at": "zone-boundary point k = (0, 0, 1)", "band_gap_with_spin_orbit_eV": 4.62}, "measured": ["The measured optical gap is about 4.7 eV, from a Tauc plot for an indirect gap, at an unstated temperature, by diffuse reflectance, on a powder, taken here to be of the form with space group I4/mcm (Ayoub and Kumar, RSC Advances, 2023).", "A measured optical gap includes the effect of vibrations, which usually narrow it, by as much as 1 eV in the widest gaps. The exciton's binding lowers it too, and only some calculations include that. It can lie above a calculated one where the gap is indirect or forbidden, or where it is read from a Tauc plot, which depends on the kind of transition that is assumed."], "ground_state": {"method": "r²SCAN", "program": "dft", "energy_above_hull_meV_per_atom": 0, "band_gap_eV": 3.6, "magnetic_order": "none"}, "notes_on_the_results": {"notes": ["The gap with spin–orbit coupling is HSE06's, less the 0.04 eV that the coupling takes from the gap in r²SCAN on this structure."], "on_the_method": {"known_error": "In our tests on crystals other than halides to which it gave 4 to 6 eV, HSE06 missed 14 measured band gaps by 0.4 eV on average, nearly always too narrow, and 28 edges of absorption by as much, either way."}}, "run_times": {"this_property": ["HSE06 single point with band energies (18 atoms, 16 k-points, bands at 1 k-point): 32 s on 16 vCPUs (AMD EPYC).", "r²SCAN+SOC single point with band energies (18 atoms, 32 k-points, with a search for the band edges): 78 s on 16 vCPUs (AMD EPYC).", "Together these used 29 vCPU-minutes.", "Of these, the runs added for a study of the band edges with spin–orbit coupling used 21 vCPU-minutes."]}}